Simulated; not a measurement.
{"formula": "Ca3AsN", "space_group": "Pnma", "property": "point defect", "of": {"defect": "C on As's site"}, "method": {"name": "HSE06 supercell at one k-point, with the atoms held where r²SCAN left them after a search in PBEsol, and corrected for its size", "program": "VASP 6.6.1, with our DFT code for the band gap and the permittivities, and pydefect 0.10.1 for the correction"}, "notes": ["Charges from +1 to −1 were calculated, in a supercell of 60 atoms whose images lie 9.5 Å apart. There, at one mean-value k-point, away from Γ, VASP relaxed nine defect structures with PBEsol, and then, with r²SCAN, the best at each charge that the defect held. A relaxation stops, often at its first step in the second functional, once it is predicted to gain under 4 meV more in the first or 8 meV in the second, and that gain is counted. One that runs out of steps may have up to 50 meV left. The size correction (after Kumagai and Oba) uses a static permittivity of 23 to 26 by axis.", "Each charge's spin was chosen at a k-point that splits degenerate levels, and in PBEsol unless another came close there, so a higher one may be the true one. Only the nearest neighbours are listed, so longer bonds may be left out.", "The remaining notes are on the crystal's structure and ground state.", "The gap in r²SCAN is typically 20 to 30% too narrow, by our tests."], "values": {"host_band_gap_eV": 1.7, "stable_charges": [1, 0, -1], "transition_levels": [{"charges": "+1/0", "above_valence_band_eV": 0.16, "below_conduction_band_eV": 1.54}, {"charges": "0/-1", "above_valence_band_eV": 0.62, "below_conduction_band_eV": 1.08}]}, "structure": {"cell": {"a": 6.699, "b": 9.502, "c": 6.701}, "sites": [["Ca", "4c", 0.0062, 0.25, 0.0396], ["Ca", "8d", 0.2186, 0.0204, 0.7186], ["As", "4c", 0.4834, 0.25, -0.0019], ["N", "4a", 0, 0, 0]], "relaxed_in": "r²SCAN", "starting_structure": "a measured one from the Crystallography Open Database"}, "ground_state": {"method": "r²SCAN", "program": "our DFT code", "energy_above_hull_meV_per_atom": 0, "magnetic_order": "none"}, "notes_on_the_results": {"notes": ["VASP then ran HSE06 on four of the defect's structures and on the perfect cell, with the atoms held. Those are the states that were stable in r²SCAN or might become so, and the hybrid hasn't tested any other charge. The valence-band top is the perfect cell's highest level, moved by r²SCAN's step from its k-point to the true top, and the gap of 1.7 eV is HSE06's by our DFT code.", "As the Fermi level rises through the gap, the defect's charge goes from +1 to 0, then −1. (+1/0) lies 0.16 eV above the valence-band top and 1.54 eV below the conduction-band bottom. (0/−1) lies 0.62 eV above the valence-band top and 1.08 eV below the conduction-band bottom.", "Counting from the valence-band top, the study from r²SCAN's energies, in the same gap, has (+1/0) at 0.11 eV; (0/−1) at 0.57 eV.", "At a charge of −1, it has 9 Ca at 2.63 to 3.76 Å, where As had 10 Ca at 3.06 to 3.61 Å (of which 1 Ca is now 3.79 Å away). At a charge of 0, with one unpaired electron and 73% of the atoms' spin on one C, it has 8 Ca at 2.62 to 3.51 Å, where As had 10 Ca at 3.06 to 3.61 Å (of which 2 Ca are now 3.80 to 3.87 Å away). At a charge of +1, with two unpaired electrons and 74% of the atoms' spin on one C, it has 9 Ca at 2.79 to 3.80 Å, where As had 10 Ca at 3.06 to 3.61 Å (of which 1 Ca is now 3.82 Å away)."], "on_the_method": {"known_error": "Only two deep acceptors' levels were checked, which were 0.06 and 0.13 eV deeper than measured."}}, "run_times": {"this_property": ["Our DFT code, r²SCAN single point (20 atoms, 24 k-points): 12 s on 4 vCPUs (Intel Xeon).", "Our DFT code, HSE06 single point (20 atoms, 32 k-points): 69 s on 32 vCPUs (Intel Xeon).", "Our DFT code, r²SCAN single point with band energies (20 atoms, 54 k-points, bands at 4 k-points): 23 s on 4 vCPUs (Intel Xeon).", "Our DFT code, r²SCAN DFPT Γ-point phonons, permittivity and Born charges with their ground state (20 atoms, 72 k-points, further k-points of its own for the field's response): 3.4 min on 16 vCPUs (AMD EPYC).", "pydefect, finite-size charge corrections, 16 runs: 2 to 3 s each on 4 vCPUs (AMD EPYC), summing to 38 s.", "Its runs, timed or not, include those on the perfect crystal, and the semilocal search for the defect's structures."]}}